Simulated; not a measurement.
{"formula": "Zr3Cu4Si2", "space_group": "P-62m", "property": "orbital make-up of the electronic states", "method": {"name": "r²SCAN, with Löwdin's projections of the states", "program": "our DFT code", "known_error": "In our tests on 61 crystals, our DFT code and VASP agreed within 0.05 eV on a centre and 1 point on a share nine times in ten, but another choice of orbitals often changes a share by 10 to 60% of itself, and typically moves a centre by 0.1 eV, or by 0.3 for an early metal's d and 0.7 for a metal's p."}, "notes": ["Our DFT code projects the states on free atoms' orbitals, made orthogonal by Löwdin's method, and our own script averages over energy, so counts and shares are approximate.", "A shell's centre is the mean energy of the middle 80% of its filled states, over all its element's atoms, and its marks are the means around their 10% and 90% points. Its count includes its share of the bonds, so a formally empty shell has one too.", "Energies are from the Fermi level, and states are counted down to −12 eV, or −17 for Zr 4d and Si 3p. A shell may have gaps between its marks, so its centre is a mean and needn't be a level. Weight in a distant band can pull a mark far out, and the centre too.", "Densities of states are of both spins, and are converged to about 5%, except beside narrow peaks and in dips. Those at the Fermi level are averaged over about 0.1 eV, so beside a steep edge they take in its tail.", "The rest of the states lies in shells that aren't named, such as most elements' outer s, or in no orbital, as between the atoms. Most metals' empty p shells aren't projected on, so their neighbours' counts and shares take in part of that weight."], "values": {"filled_shells": {"Zr 4d": {"electrons_per_atom": 3.3, "centre_eV": -2.47, "lower_mark_eV": -6.0, "upper_mark_eV": -0.5}, "Cu 3d": {"electrons_per_atom": 9.7, "centre_eV": -3.47, "lower_mark_eV": -4.5, "upper_mark_eV": -2.3}, "Si 3p": {"electrons_per_atom": 3.2, "centre_eV": -3.31, "lower_mark_eV": -5.6, "upper_mark_eV": -1.1}}, "states_at_the_fermi_level_per_eV_per_atom": 0.37, "mean_states_per_eV_per_atom_in_ranges_from_the_fermi_level": {"−1.5 to 0 eV": 0.54, "−0.3 to 0 eV": 0.27, "0 to 0.3 eV": 0.37, "0 to 1.5 eV": 0.55}, "shares_at_the_fermi_level_percent": {"Zr 4d": 65, "Cu 3d": 13, "Si 3p": 7, "the rest": 15}, "states_at_the_fermi_level_per_eV_per_atom_of_its_element": {"Zr 4d": 0.73, "Cu 3d": 0.11, "Si 3p": 0.11}}, "structure": {"cell": {"a": 6.333, "c": 3.987}, "sites": [["Zr", "3f", 0.4101, 0, 0], ["Cu", "1a", 0, 0, 0], ["Cu", "3g", 0.7539, 0, 0.5], ["Si", "2d", "1/3", "2/3", 0.5]], "relaxed_in": "r²SCAN", "starting_structure": "a measured one from the Crystallography Open Database"}, "ground_state": {"method": "r²SCAN", "program": "our DFT code", "energy_above_hull_meV_per_atom": 0, "magnetic_order": "none"}, "notes_on_the_results": {"notes": ["Within 1.5 eV of the Fermi level the density of states, per eV and atom and averaged over about 0.1 eV, is highest (1.12) at +1.10 eV. It stays above half of that from +0.93 to +1.38 eV. Within 1.5 eV of the Fermi level it is lowest (0.25) at −0.15 eV."]}, "run_times": {"this_property": ["Our DFT code, r²SCAN single point with density of states (9 atoms, 441 k-points, 2,448-point k-mesh for the density of states): 21 s on 16 vCPUs (Intel Xeon)."]}}